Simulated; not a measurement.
{"formula": "MgGa2O4", "space_group": "P4_122", "property": "point defect", "of": {"defect": "Ga on Mg's site"}, "method": {"name": "HSE06 supercell at one k-point, with the atoms held where r²SCAN left them after a search in PBEsol, and corrected for its size", "program": "VASP 6.6.1, with our DFT code for the band gap and the permittivities, and pydefect 0.10.1 for the correction"}, "notes": ["Charges from +1 to −1 were calculated, in a supercell of 112 atoms whose images lie 11.7 Å apart. There, at one mean-value k-point, away from Γ, VASP relaxed ten defect structures with PBEsol, and then, with r²SCAN, the best at each charge that the defect held. A relaxation stops, often at its first step in the second functional, once it is predicted to gain under 4 meV more in the first or 8 meV in the second, and that gain is counted. One that runs out of steps may have up to 50 meV left. The size correction (after Kumagai and Oba) uses a static permittivity of 9.5 to 9.6 by axis.", "Only the nearest neighbours are listed, so longer bonds may be left out.", "The remaining notes are on the crystal's structure and ground state.", "The gap in r²SCAN is typically 20 to 30% too narrow, by our tests."], "caution": "Some of these results are doubtful; see the notes after them.", "structure": {"cell": {"a": 5.849, "c": 8.264}, "sites": [["Mg", "4a", 0, 0.2448, 0], ["Ga", "4b", 0.5, 0.2427, 0], ["Ga", "4c", 0.2533, 0.2533, 0.375], ["O", "8d", 0.0106, 0.2579, 0.751], ["O", "8d", 0.258, 0.4865, 0.9899]], "relaxed_in": "r²SCAN", "starting_structure": "a calculated one from the Open Quantum Materials Database"}, "values": {"host_band_gap_eV": 4.76, "stable_charges": [1, 0], "further_charges_may_be_stable": true, "transition_levels": [{"charges": "+1/0", "above_valence_band_eV": 4.71, "below_conduction_band_eV": 0.04, "kind": "shallow donor"}]}, "ground_state": {"method": "r²SCAN", "program": "our DFT code", "energy_above_hull_meV_per_atom": 0, "magnetic_order": "none"}, "notes_on_the_results": {"notes": ["VASP then ran HSE06 on two of the defect's structures and on the perfect cell, with the atoms held. Those are the states that were stable in r²SCAN or might become so, and the hybrid hasn't tested any other charge. The valence-band top is the perfect cell's highest level, moved by r²SCAN's step from its k-point to the true top, and the gap of 4.8 eV is HSE06's by our DFT code.", "As the Fermi level rises through the gap, the defect's charge goes from +1 to 0. (+1/0) is shallow: no deeper state of its electron was found, and a hydrogen-like model with a calculated band mass of 0.3 free-electron masses binds it by roughly 0.045 eV. No negative state was found to be stable in the gap.", "Counting from the valence-band top, the study from r²SCAN's energies, in the same gap, has (+1/0) shallow, about 0.045 eV from the conduction-band bottom by a hydrogen-like model.", "At a charge of +1, it has 6 O at 1.97 to 2.01 Å, where Mg had 6 O at 2.04 to 2.07 Å.", "In HSE06 some of the charge is in a band at a charge of 0, so that state is left out.", "At a charge of −1 the extra electrons spread widely from each of the search's usual starting structures that settled in PBEsol, whose conduction band lies too low. So four distorted starting structures were relaxed again at a k-point where that band lies 0.81 eV higher. None gave a settled structure with those electrons localised in the gap. A DX centre isn't ruled out.", "These further numbers aren't settled. A state at a charge of 0 isn't counted, since some of the charge is in a band. If it is counted, then by HSE06's own states, at +1 and 0, (+1/0) lies 0.30 eV inside the conduction band. The energy of so spread an electron depends on the cell. At its one k-point, the perfect crystal's lowest empty level lies 0.66 eV above the conduction-band bottom, and the electron gains up to 0.12 eV by exchange with itself.", "A shallow level's depth isn't the hybrid's own, since the model takes its mass and permittivity from the study in r²SCAN. HSE06 often makes so wide a gap too narrow, by a few tenths of an eV or, in the widest, by over 2 eV, so levels may lie further from one edge or both than is given, and one just inside the true gap may be missed."], "on_the_method": {"known_error": "This sort of defect wasn't checked systematically, but donors' levels deeper than 0.1 eV were 0.3 eV from measured ones on average, and anion vacancies' 0.5 eV."}}, "run_times": {"this_property": ["Our DFT code, r²SCAN single point (28 atoms, 36 k-points): 18 s on 4 vCPUs (AMD EPYC).", "Our DFT code, HSE06 single point (28 atoms, 32 k-points): 75 s on 16 vCPUs (AMD EPYC).", "Our DFT code, r²SCAN single point with band energies (28 atoms, 64 k-points, bands at 4 k-points): 19 s on 4 vCPUs (Intel Xeon).", "Our DFT code, r²SCAN DFPT Γ-point phonons, permittivity and Born charges with their ground state (28 atoms, 36 k-points, further k-points of its own for the field's response): 76 s on 16 vCPUs (AMD EPYC).", "pydefect, finite-size charge corrections, 11 runs: 2 to 3 s each on 4 vCPUs (AMD EPYC), summing to 24 s.", "Its runs, timed or not, include those on the perfect crystal, and the semilocal search for the defect's structures."]}}